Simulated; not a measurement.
{"formula": "AlMoO(PO4)2", "space_group": "P4/ncc", "property": "phonon spectrum", "method": {"name": "harmonic phonons by finite displacements in r²SCAN+U", "program": "The DFT code for the forces and phonopy 4.13 for the interpolation, with our own scripts for the force constants and sums", "known_error": "In our tests of r²SCAN on magnetic insulators, mostly with a U, the highest optical frequency at Γ, without any longitudinal shift, was typically 1% from the measured one and at worst 35% (17 crystals), and the entropy, which lacks the spins' part, up to 22% too low (4)."}, "notes": ["The force constants are from frozen waves at 6 distinct wavevectors, on a superlattice that is at least 17 Å across.", "The LO–TO splitting is from Born charges and ε∞ found by perturbation theory with PBEsol+U, on the crystal as relaxed in PBEsol+U, with a U of 4.38 eV on Mo, so the longitudinal modes and the highest frequency are less sure than the rest.", "The sums over the modes are given whether or not the crystal survives to each temperature, and leave out anharmonicity, thermal expansion and the spins' part.", "An instability between the calculated wavevectors could be missed, as could a weak one to a uniform strain.", "The Debye temperature is that of a Debye spectrum with the same mean frequency, and can lie far from the usual one, which rests on the sound waves.", "The dispersion's lines are in the reciprocal axes of the conventional cell, and run from Γ up to the wave that doubles the primitive cell. A point with * is interpolated, which is least sure for the lowest branches, and can make a real mode imaginary. At ζ = 0 the longitudinal modes have their shift for that direction. Only the lowest and the highest modes are listed, and … stands for the rest.", "The remaining notes are on the crystal's structure and ground state.", "The gap in r²SCAN+U may be too narrow, but a U on Mo or W can also open a gap in a crystal that is really a metal.", "r²SCAN+U can choose the wrong magnetic order, or give one to a crystal that really has none.", "A U can give moments to a compound with one d electron that really has none, as it does the metal SrVO₃, and VO₂, whose ions really pair."], "structure": {"origin_choice": 2, "cell": {"a": 8.812, "c": 8.718}, "sites": [["Al", "4b", 0.75, 0.25, 0], ["Mo", "4c", 0.25, 0.25, 0.1708], ["P", "8f", 0.0651, 0.9349, 0.25], ["O", "4c", 0.25, 0.25, 0.4793], ["O", "16g", 0.085, 0.1067, 0.2265], ["O", "16g", 0.1178, 0.6512, 0.6084]], "relaxed_in": "r²SCAN+U (U = 2.7 eV on Mo)", "starting_structure": "a measured one from the Crystallography Open Database"}, "values": {"has_imaginary_modes": false, "highest_frequency_cm-1": 1268, "optical_frequencies_at_gamma_cm-1": [45, 51, 51, 59, 59, 83, 83, 85, 89, 92, 92, 107, 107, 118, 127, 130, 130, 130, 141, 144, 144, 145, 159, 159, 171, 176, 176, 180, 185, 185, 193, 194, 194, 195, 195, 196, 199, 203, 219, 224, 224, 232, 240, 240, 257, 267, 271, 271, 274, 274, 276, 277, 291, 291, 305, 305, 310, 371, 371, 374, 374, 377, 377, 388, 391, 391, 393, 398, 398, 404, 404, 407, 407, 409, 409, 414, 425, 439, 442, 442, 443, 443, 445, 447, 451, 458, 458, 502, 504, 518, 518, 523, 528, 537, 537, 540, 545, 562, 562, 576, 576, 611, 633, 638, 657, 680, 685, 685, 698, 701, 701, 709, 717, 721, 721, 739, 739, 975, 975, 975, 976, 976, 976, 995, 997, 997, 1019, 1040, 1040, 1043, 1043, 1061, 1063, 1085, 1097, 1128, 1129, 1130, 1138, 1140, 1140, 1143, 1143, 1145, 1145, 1149, 1149, 1165, 1173, 1209, 1225, 1247, 1268], "frequencies_at_zone_boundary_cm-1": {"X": [42, 42, 63, 63, 69, 69, 69, 69, 76, 76, 83, 83, 96, 96, 105, 105, 111, 111, 136, 136, 140, 140, 140, 140, 153, 153, 160, 160, 170, 170, 184, 184, 185, 185, 196, 196, 201, 201, 211, 211, 220, 220, 222, 222, 226, 226, 239, 239, 254, 254, 264, 264, 285, 285, 289, 289, 298, 298, 310, 310, 368, 368, 374, 374, 380, 380, 381, 381, 398, 398, 399, 399, 403, 403, 406, 406, 406, 406, 431, 431, 436, 436, 443, 443, 452, 452, 455, 455, 455, 455, 503, 503, 519, 519, 540, 540, 549, 549, 554, 554, 563, 563, 564, 564, 623, 623, 653, 653, 688, 688, 691, 691, 696, 696, 711, 711, 731, 731, 732, 732, 975, 975, 982, 982, 983, 983, 991, 991, 1031, 1031, 1041, 1041, 1054, 1054, 1066, 1066, 1107, 1107, 1114, 1114, 1129, 1129, 1138, 1138, 1142, 1142, 1143, 1143, 1163, 1163, 1199, 1199, 1221, 1221, 1257, 1257], "Z": [51, 51, 51, 51, 69, 69, 71, 71, 71, 71, 85, 85, 98, 98, 98, 98, 115, 115, 122, 122, 122, 122, 137, 137, 151, 151, 156, 156, 169, 169, 169, 169, 194, 194, 204, 204, 204, 204, 205, 205, 226, 226, 230, 230, 233, 233, 233, 233, 271, 271, 271, 271, 281, 281, 291, 291, 296, 296, 296, 296, 365, 365, 377, 377, 377, 377, 391, 391, 400, 400, 400, 400, 407, 407, 407, 407, 412, 412, 432, 432, 442, 442, 443, 443, 443, 443, 457, 457, 459, 459, 486, 486, 526, 526, 530, 530, 530, 530, 543, 543, 565, 565, 565, 565, 633, 633, 646, 646, 692, 692, 692, 692, 698, 698, 703, 703, 733, 733, 733, 733, 976, 976, 976, 976, 987, 987, 996, 996, 1010, 1010, 1041, 1041, 1041, 1041, 1063, 1063, 1091, 1091, 1126, 1126, 1139, 1139, 1139, 1139, 1149, 1149, 1149, 1149, 1153, 1153, 1182, 1182, 1239, 1239, 1259, 1259], "A": [58, 58, 58, 58, 59, 59, 59, 59, 72, 72, 72, 72, 110, 110, 110, 110, 115, 115, 115, 115, 136, 136, 136, 136, 142, 142, 142, 142, 177, 177, 177, 177, 202, 202, 202, 202, 203, 203, 203, 203, 224, 224, 224, 224, 236, 236, 236, 236, 251, 251, 251, 251, 281, 281, 281, 281, 330, 330, 330, 330, 373, 373, 373, 373, 381, 381, 381, 381, 392, 392, 392, 392, 403, 403, 403, 403, 430, 430, 430, 430, 442, 442, 442, 442, 455, 455, 455, 455, 463, 463, 463, 463, 514, 514, 514, 514, 547, 547, 547, 547, 562, 562, 562, 562, 654, 654, 654, 654, 682, 682, 682, 682, 705, 705, 705, 705, 733, 733, 733, 733, 976, 976, 976, 976, 988, 988, 988, 988, 1047, 1047, 1047, 1047, 1050, 1050, 1050, 1050, 1107, 1107, 1107, 1107, 1131, 1131, 1131, 1131, 1141, 1141, 1141, 1141, 1182, 1182, 1182, 1182, 1243, 1243, 1243, 1243], "M": [60, 60, 60, 60, 62, 62, 73, 73, 76, 76, 81, 81, 85, 85, 95, 95, 107, 107, 119, 119, 121, 121, 148, 148, 150, 150, 157, 157, 180, 180, 185, 185, 196, 196, 197, 197, 204, 204, 209, 209, 219, 219, 220, 220, 231, 231, 232, 232, 255, 255, 262, 262, 277, 277, 296, 296, 321, 321, 330, 330, 369, 369, 372, 372, 380, 380, 389, 389, 390, 390, 399, 399, 401, 401, 401, 401, 404, 404, 430, 430, 435, 435, 440, 440, 443, 443, 456, 456, 457, 457, 508, 508, 515, 515, 519, 519, 536, 536, 559, 559, 565, 565, 573, 573, 623, 623, 664, 664, 675, 675, 692, 692, 705, 705, 714, 714, 720, 720, 739, 739, 975, 975, 975, 975, 977, 977, 997, 997, 1042, 1042, 1045, 1045, 1050, 1050, 1063, 1063, 1106, 1106, 1108, 1108, 1129, 1129, 1136, 1136, 1140, 1140, 1146, 1146, 1166, 1166, 1205, 1205, 1219, 1219, 1256, 1256], "R": [61, 61, 61, 61, 71, 71, 71, 71, 86, 86, 86, 86, 99, 99, 99, 99, 114, 114, 114, 114, 137, 137, 137, 137, 152, 152, 152, 152, 176, 176, 176, 176, 188, 188, 188, 188, 210, 210, 210, 210, 225, 225, 225, 225, 234, 234, 234, 234, 260, 260, 260, 260, 280, 280, 280, 280, 306, 306, 306, 306, 371, 371, 371, 371, 380, 380, 380, 380, 398, 398, 398, 398, 406, 406, 406, 406, 429, 429, 429, 429, 439, 439, 439, 439, 455, 455, 455, 455, 468, 468, 468, 468, 533, 533, 533, 533, 547, 547, 547, 547, 556, 556, 556, 556, 647, 647, 647, 647, 687, 687, 687, 687, 702, 702, 702, 702, 733, 733, 733, 733, 983, 983, 983, 983, 986, 986, 986, 986, 1033, 1033, 1033, 1033, 1057, 1057, 1057, 1057, 1107, 1107, 1107, 1107, 1133, 1133, 1133, 1133, 1143, 1143, 1143, 1143, 1178, 1178, 1178, 1178, 1245, 1245, 1245, 1245]}, "dispersion_cm-1": {"(ζ, 0, 0)": {"ζ = 0": [0, 0, 0, 45, 51, 51, 59, 59, 83, 83, 85, 89, 92, 92, 107, 107, 118, 127, 130, 130, 130, 141, "…", 1209, 1215, 1225, 1247, 1268], "ζ = 1/4*": [22, 42, 47, 57, 58, 61, 61, 65, 77, 77, 82, 83, 91, 98, 105, "…", 1207, 1218, 1224, 1250, 1265], "ζ = 1/2": [42, 42, 63, 63, 69, 69, 69, 69, 76, 76, 83, 83, 96, 96, 105, 105, 111, 111, 136, 136, 140, 140, 140, 140, 153, 153, 160, 160, 170, 170, "…", 1143, 1143, 1163, 1163, 1199, 1199, 1221, 1221, 1257, 1257]}, "(ζ, ζ, 0)": {"ζ = 0": [0, 0, 0, 45, 51, 51, 59, 59, 83, 83, 85, 89, 92, 92, 107, 107, 118, 127, 130, 130, 130, 141, "…", 1209, 1215, 1225, 1247, 1268], "ζ = 1/4*": [32, 51, 54, 58, 62, 62, 68, 72, 73, 74, 78, 79, 89, 108, 111, 111, 111, "…", 1207, 1218, 1223, 1252, 1262], "ζ = 1/2": [60, 60, 60, 60, 62, 62, 73, 73, 76, 76, 81, 81, 85, 85, 95, 95, 107, 107, 119, 119, 121, 121, 148, 148, 150, 150, 157, 157, 180, 180, "…", 1146, 1146, 1166, 1166, 1205, 1205, 1219, 1219, 1256, 1256]}, "(0, 0, ζ)": {"ζ = 0": [0, 0, 0, 45, 51, 51, 59, 59, 83, 83, 85, 89, 92, 92, 107, 107, 118, 127, 130, 130, 130, 141, 144, 144, "…", 1209, 1225, 1233, 1247, 1268], "ζ = 1/4*": [24, 24, 38, 58, 58, 59, 60, 60, 84, 85, 85, 88, 88, 98, 105, 111, 111, 114, 114, 125, 136, 139, 139, "…", 1198, 1230, 1245, 1245, 1266], "ζ = 1/2": [51, 51, 51, 51, 69, 69, 71, 71, 71, 71, 85, 85, 98, 98, 98, 98, 115, 115, 122, 122, 122, 122, 137, 137, 151, 151, 156, 156, 169, 169, 169, 169, 194, 194, 204, 204, 204, 204, 205, 205, 226, 226, "…", 1149, 1149, 1149, 1149, 1153, 1153, 1182, 1182, 1239, 1239, 1259, 1259]}}, "density_of_states": {"bin_width_cm-1": 100, "percent_of_modes": [9, 14, 13, 9, 13, 8, 6, 4, 0, 5, 6, 10, 3]}, "mean_frequency_cm-1": 518, "mean_frequency_by_element_cm-1": {"Al": 485, "Mo": 277, "P": 658, "O": 517}, "debye_temperature_of_the_mean_frequency_K": 994, "widest_gap_cm-1": 236, "branch_groups": [{"branches": 60, "range_cm-1": [0, 331], "kinetic_energy_percent": {"O": 70, "Mo": 15, "P": 10}}, {"branches": 44, "range_cm-1": [365, 579], "kinetic_energy_percent": {"O": 73, "Al": 13}}, {"branches": 4, "range_cm-1": [611, 664], "kinetic_energy_percent": {"O": 59, "P": 36}}, {"branches": 12, "range_cm-1": [675, 739], "kinetic_energy_percent": {"O": 38, "P": 33, "Al": 28}}, {"branches": 36, "range_cm-1": [975, 1268], "kinetic_energy_percent": {"O": 75, "P": 22}}], "zero_point_energy_meV_per_atom": 96.4, "vibrational_free_energy_meV_per_atom": {"50 K": 96, "100 K": 95, "200 K": 87, "298 K": 73, "600 K": 0, "1000 K": -147}, "vibrational_entropy_J_per_K_mol_atoms": {"50 K": 1.4, "100 K": 4.5, "200 K": 10.8, "298 K": 16.3, "600 K": 29.4, "1000 K": 40.8}, "isochoric_heat_capacity_J_per_K_mol_atoms": {"50 K": 2.7, "100 K": 6.4, "200 K": 12.0, "298 K": 15.7, "600 K": 21.2, "1000 K": 23.4}, "isochoric_specific_heat_at_298_K_J_per_g_K": 0.62, "mean_on_site_force_constant_N_per_m": {"Al": 464, "Mo": 742, "P": 1043, "O": 382}, "rms_displacement_along_one_axis_at_298_K_Å": {"Al": 0.086, "Mo": 0.078, "P": 0.08, "O": 0.121}, "rms_displacement_along_one_axis_at_0_K_Å": {"Al": 0.046, "Mo": 0.034, "P": 0.041, "O": 0.064}, "rms_displacement_by_axis_at_298_K_Å": {"Al": {"c": 0.081, "perpendicular to c": 0.088}, "Mo": {"c": 0.102, "perpendicular to c": 0.063}, "P": {"c": 0.094, "perpendicular to c": 0.072}, "O": {"c": 0.135, "perpendicular to c": 0.114}}}, "ground_state": {"method": "r²SCAN+U", "program": "dft", "energy_above_hull_meV_per_atom": 0, "magnetic_order": "antiferromagnetic"}, "notes_on_the_results": {"notes": ["The optical frequencies at Γ are without the shift of the longitudinal modes, which takes none above the highest.", "The zone's boundary is listed only where a wave doubles the cell. The softest mode there has 54% of its kinetic energy on O, 26% on Mo and 13% on P, and moves the atoms mostly along c. O moves furthest.", "The forces are those of its calculated antiferromagnetic order at 0 K."]}, "run_times": {"this_property": ["r²SCAN+U single point, 95 runs (spin-polarised): from 43 s (52 atoms, 32 k-points) to 2.8 min (104 atoms, 16 k-points) on 16 vCPUs (AMD EPYC), summing to 3.0 h.", "PBEsol+U single point, 3 runs (52 atoms, spin-polarised): from 21 s (3×3×3 k-mesh) to 44 s (54 k-points) on 16 vCPUs (AMD EPYC), summing to 93 s.", "PBEsol+U search for the lowest filling of the orbitals (52 atoms, 4 k-points, spin-polarised, light settings): 44 s on 4 vCPUs (AMD EPYC).", "PBEsol+U relaxation (52 atoms, 3×3×3 k-mesh, spin-polarised, 6 steps): 57 s on 16 vCPUs (AMD EPYC).", "PBEsol+U single point with band energies, 2 runs (52 atoms, 54 k-points, spin-polarised): 1.9 min (bands at 37 k-points) and 2.1 min (bands at 54 k-points) on 16 vCPUs (AMD EPYC).", "PBEsol+U DFPT permittivity and Born charges with their ground state (52 atoms, 3×3×3 k-mesh, 4×4×4 k-mesh for the field's response in a reduced basis, spin-polarised): 7.9 min on 16 vCPUs (AMD EPYC).", "phonopy, phonon spectrum and thermal properties from given force constants (52 atoms): 8 s on 4 vCPUs (AMD EPYC).", "phonopy, phonon density of states from given force constants (52 atoms): 4 s on 4 vCPUs (AMD EPYC).", "phonopy, phonon dispersion from given force constants (52 atoms): 3 s on 4 vCPUs (AMD EPYC).", "Together these used 52 vCPU-hours."]}}